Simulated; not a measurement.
{"material": "amorphous SiO₂ on Ge", "family": "amorphous insulators on silicon, germanium and other cubic channels", "design": {"channel": "Ge", "host": "Si", "guest": null, "share": 0.2, "nitrogen": 0}, "what": "one periodic stack of amorphous SiO₂ and Ge(001), with two interfaces", "formula": "Ge88O110Si47", "method": "A stack is periodic, with two abrupt interfaces on Ge(001), and has no native oxide, interlayer, hydrogen or fixed charge. The insulator has just enough extra anions to take the electrons of the faces' cut bonds. The insulator was melted and quenched between the faces by the learned potential PET-MAD, with every mass set to 25 u, under restraints that keep the channel whole, its back bonds free of anions, the anions apart and the film unpolarised. Then r²SCAN relaxed it for up to about eight steps at one k-point, with the channel's inner planes held, and lined up the two sides by the potentials at their atoms. The insulator's edges are medians over 6 cells of the glass alone, which PET-MAD quenched and r²SCAN relaxed. They are from PBE0 with 1/ε∞ of exact exchange, in one snapshot of PET-MAD's zero-point and 300 K vibrations. The channel's edges are HSE06's at r²SCAN's lattice, with the valence edge raised as spin–orbit coupling raises r²SCAN's. The code is our DFT code, but for the channel's lattice and spin–orbit shift and the glass's ε∞, which are VASP's.", "check_against_measurements": {"summary": "This method failed its check, against internal photoemission from one group on 12 channels and photoemission from seven groups on silicon. Between channels, a change in the insulator's conduction edge over the channel's valence edge was 0.68 eV off (root mean square), where 0.5 was allowed and predicting no change gives 0.70. A change of insulator was 0.69 eV off for electrons, against 0.64, and 0.87 for holes, against 0.92. Without silica, both were about twice as far off as predicting no change. Against internal photoemission, the conduction edges of insulators other than silica lay 0.5 eV too low on silicon, on average, and 0.5 eV too high on germanium. Barriers for holes were 0.7 eV too high on average, and Al₂O₃'s and HfO₂'s on silicon 0.9 to 2.3 eV too high. Nine of the alloy channels weren't compared, SiGe among them. The channel's gap, which the barrier for electrons subtracts, is unchecked, as are the density, the permittivity and the bonds.", "properties": {}}, "caveats": ["The potential feels no long-range field, and it sets where the ions near the interface end up, and so the interface's dipole. Melting eight pairs again in r²SCAN moved their mean barriers by up to 0.7 eV, and the standard errors leave that out.", "A stack has a gap if r²SCAN gives it over 0.3 eV at its one k-point. The others are averaged in, and the mean is unsound if they are the majority.", "By our own rule, a cell is partly crystallised if its cations' strongest Bragg peak is over half a perfect crystal's. Glassy ones have 0.15 to 0.4 of it, and some lie between.", "The hybrid's gaps of these glasses can miss those of real films by about 2 eV either way. Silica's is 9.9 eV against a measured 8.9 (Afanas'ev and Stesmans, 2000)."], "this_stack": {"electron_barrier_ev": 4.08, "hole_barrier_ev": 5.132, "r2scan_gap_at_one_k_point_ev": 0.702}, "mean_of_all_stacks": {"electron_barrier_ev": 4.384, "hole_barrier_ev": 4.828, "percent_with_a_gap": 60.0}, "partly_crystallised": false, "strongest_bragg_peak_of_the_cations": 0.298, "mean_atom_of_the_channel_faces": {"bonds_to_insulator_anions": 2.0, "bonds_to_insulator_cations": 0.0, "bonds_along_the_face": 0.0, "share_with_under_four_bonds": 0.125}, "largest_force_left_ev_angstrom": 0.071, "quench_ps": 13.8, "structure_from_learned_potential": {"lattice_angstrom": [[11.361, 0.0, 0.0], [0.0, 11.361, 0.0], [0.0, 0.0, 32.778]], "sites_fractional": [["Ge", 0.0198, 0.0043, 0.4325], ["Ge", 0.2165, 0.2326, 0.4262], ["Ge", 0.0431, 0.5193, 0.4392], ["Ge", 0.2573, 0.7332, 0.444], ["Ge", 0.4963, 0.0117, 0.434], ["Ge", 0.7934, 0.234, 0.436], ["Ge", 0.5278, 0.4989, 0.4354], ["Ge", 0.7828, 0.7782, 0.4261], ["Ge", 0.1182, 0.3797, 0.3868], ["Ge", 0.374, 0.132, 0.3889], ["Ge", 0.1443, 0.8703, 0.3942], ["Ge", 0.3836, 0.6178, 0.3951], ["Ge", 0.6438, 0.3594, 0.3946], ["Ge", 0.889, 0.1113, 0.3863], ["Ge", 0.6119, 0.8686, 0.3914], ["Ge", 0.8906, 0.6153, 0.3937], ["Ge", 0.9971, 0.2516, 0.3449], ["Ge", 0.2537, 0.9996, 0.3474], ["Ge", 0.0073, 0.751, 0.3496], ["Ge", 0.2537, 0.5021, 0.3481], ["Ge", 0.5061, 0.2539, 0.348], ["Ge", 0.7445, 0.9961, 0.3479], ["Ge", 0.4944, 0.7433, 0.3476], ["Ge", 0.7536, 0.4978, 0.3497], ["Ge", 0.125, 0.125, 0.3033], ["Ge", 0.375, 0.375, 0.3033], ["Ge", 0.125, 0.625, 0.3033], ["Ge", 0.375, 0.875, 0.3033], ["Ge", 0.625, 0.125, 0.3033], ["Ge", 0.875, 0.375, 0.3033], ["Ge", 0.625, 0.625, 0.3033], ["Ge", 0.875, 0.875, 0.3033], ["Ge", 0.0, 0.0, 0.2599], ["Ge", 0.25, 0.25, 0.2599], ["Ge", 0.0, 0.5, 0.2599], ["Ge", 0.25, 0.75, 0.2599], ["Ge", 0.5, 0.0, 0.2599], ["Ge", 0.75, 0.25, 0.2599], ["Ge", 0.5, 0.5, 0.2599], ["Ge", 0.75, 0.75, 0.2599], ["Ge", 0.125, 0.375, 0.2166], ["Ge", 0.375, 0.125, 0.2166], ["Ge", 0.125, 0.875, 0.2166], ["Ge", 0.375, 0.625, 0.2166], ["Ge", 0.625, 0.375, 0.2166], ["Ge", 0.875, 0.125, 0.2166], ["Ge", 0.625, 0.875, 0.2166], ["Ge", 0.875, 0.625, 0.2166], ["Ge", 0.0, 0.25, 0.1733], ["Ge", 0.25, 0.0, 0.1733], ["Ge", 0.0, 0.75, 0.1733], ["Ge", 0.25, 0.5, 0.1733], ["Ge", 0.5, 0.25, 0.1733], ["Ge", 0.75, 0.0, 0.1733], ["Ge", 0.5, 0.75, 0.1733], ["Ge", 0.75, 0.5, 0.1733], ["Ge", 0.125, 0.125, 0.13], ["Ge", 0.375, 0.375, 0.13], ["Ge", 0.125, 0.625, 0.13], ["Ge", 0.375, 0.875, 0.13], ["Ge", 0.625, 0.125, 0.13], ["Ge", 0.875, 0.375, 0.13], ["Ge", 0.625, 0.625, 0.13], ["Ge", 0.875, 0.875, 0.13], ["Ge", 0.9997, 0.0011, 0.0848], ["Ge", 0.2549, 0.2432, 0.0872], ["Ge", 0.0014, 0.504, 0.0866], ["Ge", 0.2572, 0.7439, 0.0894], ["Ge", 0.5091, 0.9931, 0.0859], ["Ge", 0.7552, 0.2452, 0.0851], ["Ge", 0.5028, 0.4996, 0.0877], ["Ge", 0.7509, 0.7553, 0.0835], ["Ge", 0.1305, 0.3715, 0.0477], ["Ge", 0.382, 0.1176, 0.0447], ["Ge", 0.1411, 0.8751, 0.0487], ["Ge", 0.3881, 0.6295, 0.0455], ["Ge", 0.6358, 0.3879, 0.045], ["Ge", 0.8718, 0.1165, 0.0374], ["Ge", 0.6418, 0.89, 0.0363], ["Ge", 0.8909, 0.643, 0.0411], ["Ge", 0.9807, 0.2815, 0.0043], ["Ge", 0.282, 0.9675, 0.003], ["Ge", 0.059, 0.7364, 0.9992], ["Ge", 0.2462, 0.5119, 0.008], ["Ge", 0.5285, 0.2352, 0.0081], ["Ge", 0.734, 0.0409, 0.9765], ["Ge", 0.4945, 0.7671, 0.9999], ["Ge", 0.7807, 0.4982, 0.0026], ["O", 0.5795, 0.6358, 0.6212], ["O", 0.9819, 0.8713, 0.6327], ["Si", 0.0759, 0.9926, 0.5245], ["O", 0.0034, 0.2873, 0.8204], ["O", 0.928, 0.3561, 0.8939], ["Si", 0.9289, 0.3968, 0.7359], ["Si", 0.762, 0.1309, 0.6402], ["Si", 0.3162, 0.0005, 0.8752], ["O", 0.3023, 0.0309, 0.8273], ["O", 0.6448, 0.6155, 0.8851], ["O", 0.7623, 0.2486, 0.6681], ["Si", 0.4091, 0.5092, 0.7206], ["Si", 0.6252, 0.5852, 0.6649], ["Si", 0.7278, 0.8292, 0.5378], ["Si", 0.6985, 0.5885, 0.5047], ["O", 0.0434, 0.8872, 0.5561], ["O", 0.4589, 0.61, 0.8375], ["Si", 0.3668, 0.8129, 0.6668], ["O", 0.9402, 0.5078, 0.8318], ["O", 0.4097, 0.0543, 0.5629], ["Si", 0.4341, 0.9326, 0.7374], ["O", 0.7202, 0.9422, 0.5082], ["Si", 0.3785, 0.5214, 0.8111], ["O", 0.0254, 0.1496, 0.8936], ["O", 0.0633, 0.9879, 0.6984], ["O", 0.15, 0.1434, 0.7781], ["Si", 0.3571, 0.3588, 0.4974], ["Si", 0.1236, 0.1683, 0.5837], ["O", 0.6058, 0.7957, 0.5607], ["O", 0.1175, 0.5929, 0.9991], ["Si", 0.0287, 0.7793, 0.7851], ["O", 0.8747, 0.3843, 0.9867], ["O", 0.3595, 0.6879, 0.6442], ["O", 0.1004, 0.4693, 0.5771], ["O", 0.8042, 0.4157, 0.7593], ["O", 0.623, 0.571, 0.5457], ["Si", 0.9968, 0.5769, 0.7934], ["Si", 0.2325, 0.4114, 0.5753], ["Si", 0.5335, 0.0136, 0.9176], ["O", 0.4494, 0.9083, 0.6422], ["O", 0.7406, 0.9481, 0.7994], ["Si", 0.408, 0.4178, 0.9366], ["O", 0.601, 0.1299, 0.5263], ["Si", 0.6412, 0.8526, 0.787], ["O", 0.2189, 0.9916, 0.522], ["O", 0.2149, 0.911, 0.8903], ["Si", 0.5615, 0.9741, 0.6644], ["O", 0.6152, 0.2961, 0.7779], ["Si", 0.8704, 0.9837, 0.8155], ["O", 0.4269, 0.285, 0.9594], ["O", 0.903, 0.4251, 0.6887], ["O", 0.3041, 0.4377, 0.5338], ["Si", 0.4736, 0.3054, 0.772], ["O", 0.3034, 0.4865, 0.9577], ["Si", 0.9564, 0.8229, 0.5875], ["O", 0.3765, 0.3571, 0.8929], ["O", 0.0034, 0.9643, 0.4842], ["O", 0.4394, 0.3924, 0.8092], ["O", 0.65, 0.9583, 0.9367], ["O", 0.3097, 0.7552, 0.4949], ["O", 0.6331, 0.0815, 0.4472], ["O", 0.3083, 0.8491, 0.5737], ["Si", 0.3061, 0.7335, 0.5443], ["O", 0.2546, 0.337, 0.4644], ["O", 0.8957, 0.341, 0.454], ["O", 0.8007, 0.1606, 0.485], ["O", 0.369, 0.5672, 0.7643], ["O", 0.8533, 0.3895, 0.6118], ["O", 0.1165, 0.8303, 0.7508], ["O", 0.5329, 0.479, 0.9369], ["Si", 0.0163, 0.195, 0.7824], ["Si", 0.2766, 0.5711, 0.6464], ["O", 0.294, 0.9746, 0.7403], ["O", 0.98, 0.2646, 0.7412], ["O", 0.1823, 0.0002, 0.963], ["O", 0.1881, 0.6648, 0.5566], ["O", 0.1376, 0.6374, 0.4507], ["Si", 0.097, 0.6086, 0.589], ["O", 0.6293, 0.0759, 0.639], ["Si", 0.1292, 0.9052, 0.93], ["O", 0.8416, 0.094, 0.9408], ["O", 0.97, 0.8806, 0.8128], ["O", 0.5374, 0.151, 0.8979], ["O", 0.9752, 0.6804, 0.5862], ["O", 0.8027, 0.1693, 0.5941], ["O", 0.201, 0.0548, 0.5993], ["Si", 0.0407, 0.2826, 0.9109], ["O", 0.2326, 0.8547, 0.6765], ["O", 0.467, 0.4295, 0.4784], ["O", 0.0628, 0.2699, 0.9591], ["O", 0.6834, 0.7887, 0.7459], ["O", 0.2613, 0.4915, 0.8384], ["O", 0.5084, 0.0226, 0.7078], ["O", 0.1151, 0.7754, 0.9502], ["Si", 0.4163, 0.1782, 0.9236], ["O", 0.1441, 0.6154, 0.6361], ["O", 0.4436, 0.3724, 0.7295], ["O", 0.4398, 0.0099, 0.4846], ["O", 0.9216, 0.6865, 0.7723], ["Si", 0.5541, 0.6663, 0.5739], ["O", 0.6261, 0.5967, 0.4617], ["O", 0.3954, 0.1852, 0.7752], ["O", 0.8529, 0.023, 0.8625], ["O", 0.4276, 0.8071, 0.7124], ["O", 0.8228, 0.8489, 0.5734], ["Si", 0.7089, 0.3933, 0.795], ["O", 0.8732, 0.8982, 0.4266], ["O", 0.4427, 0.0634, 0.9547], ["O", 0.2208, 0.2704, 0.5772], ["O", 0.4466, 0.9433, 0.8861], ["O", 0.7905, 0.483, 0.5043], ["Si", 0.9461, 0.9407, 0.674], ["O", 0.5444, 0.7047, 0.9532], ["O", 0.858, 0.0454, 0.6614], ["Si", 0.6914, 0.0747, 0.4936], ["Si", 0.1766, 0.9156, 0.7171], ["Si", 0.6159, 0.5966, 0.9327], ["Si", 0.2583, 0.3662, 0.8624], ["O", 0.401, 0.2316, 0.5123], ["Si", 0.9047, 0.3995, 0.4997], ["Si", 0.9124, 0.3726, 0.8453], ["O", 0.2572, 0.2582, 0.8321], ["O", 0.736, 0.5667, 0.9567], ["Si", 0.9252, 0.0513, 0.9036], ["O", 0.6806, 0.4569, 0.6592], ["O", 0.7325, 0.6656, 0.6817], ["Si", 0.2857, 0.9863, 0.5662], ["O", 0.7623, 0.7196, 0.5066], ["O", 0.0196, 0.4813, 0.4913], ["O", 0.5108, 0.9123, 0.7788], ["O", 0.0185, 0.229, 0.6094], ["O", 0.1237, 0.1262, 0.4471], ["O", 0.7782, 0.3386, 0.8338], ["O", 0.1511, 0.3563, 0.8934], ["Si", 0.8983, 0.2756, 0.5864], ["O", 0.9133, 0.3172, 0.5395], ["O", 0.5195, 0.5736, 0.6983], ["O", 0.3716, 0.8517, 0.9833], ["O", 0.3027, 0.1298, 0.8991], ["O", 0.6342, 0.754, 0.8223], ["O", 0.0254, 0.4838, 0.7571], ["O", 0.2948, 0.5156, 0.6912], ["O", 0.4193, 0.6597, 0.5595], ["O", 0.0496, 0.121, 0.5441], ["O", 0.6552, 0.5203, 0.8092], ["Si", 0.8004, 0.3825, 0.6576], ["Si", 0.2767, 0.1503, 0.8013], ["Si", 0.7412, 0.7953, 0.7015], ["O", 0.6489, 0.1726, 0.9826], ["Si", 0.4613, 0.1072, 0.5212], ["O", 0.8739, 0.8486, 0.7031], ["O", 0.3078, 0.4698, 0.6128], ["O", 0.6625, 0.8778, 0.6724], ["Si", 0.6015, 0.624, 0.8381], ["O", 0.9221, 0.0905, 0.7884], ["O", 0.9954, 0.9353, 0.9177], ["O", 0.1002, 0.6701, 0.8082]]}, "structure_after_r2scan": {"lattice_angstrom": [[11.361, 0.0, 0.0], [0.0, 11.361, 0.0], [0.0, 0.0, 32.778]], "sites_fractional": [["Ge", 0.0115, 0.0022, 0.4291], ["Ge", 0.2092, 0.2325, 0.4251], ["Ge", 0.0354, 0.5215, 0.4365], ["Ge", 0.2503, 0.7319, 0.4393], ["Ge", 0.4914, 0.0115, 0.4316], ["Ge", 0.7858, 0.2373, 0.4339], ["Ge", 0.5174, 0.499, 0.4319], ["Ge", 0.7762, 0.7779, 0.4226], ["Ge", 0.1149, 0.38, 0.386], ["Ge", 0.3698, 0.1339, 0.3888], ["Ge", 0.1404, 0.8708, 0.3932], ["Ge", 0.378, 0.6175, 0.3925], ["Ge", 0.6398, 0.3623, 0.3941], ["Ge", 0.8817, 0.1134, 0.3854], ["Ge", 0.6059, 0.8687, 0.3904], ["Ge", 0.8853, 0.6162, 0.3921], ["Ge", 0.9949, 0.2506, 0.3442], ["Ge", 0.2519, 0.9991, 0.3468], ["Ge", 0.006, 0.751, 0.3485], ["Ge", 0.2505, 0.5, 0.3464], ["Ge", 0.5048, 0.2533, 0.3475], ["Ge", 0.7417, 0.9951, 0.3469], ["Ge", 0.4928, 0.7423, 0.3461], ["Ge", 0.752, 0.4972, 0.3485], ["Ge", 0.125, 0.125, 0.3033], ["Ge", 0.375, 0.375, 0.3033], ["Ge", 0.125, 0.625, 0.3033], ["Ge", 0.375, 0.875, 0.3033], ["Ge", 0.625, 0.125, 0.3033], ["Ge", 0.875, 0.375, 0.3033], ["Ge", 0.625, 0.625, 0.3033], ["Ge", 0.875, 0.875, 0.3033], ["Ge", 0.0, 0.0, 0.2599], ["Ge", 0.25, 0.25, 0.2599], ["Ge", 0.0, 0.5, 0.2599], ["Ge", 0.25, 0.75, 0.2599], ["Ge", 0.5, 0.0, 0.2599], ["Ge", 0.75, 0.25, 0.2599], ["Ge", 0.5, 0.5, 0.2599], ["Ge", 0.75, 0.75, 0.2599], ["Ge", 0.125, 0.375, 0.2166], ["Ge", 0.375, 0.125, 0.2166], ["Ge", 0.125, 0.875, 0.2166], ["Ge", 0.375, 0.625, 0.2166], ["Ge", 0.625, 0.375, 0.2166], ["Ge", 0.875, 0.125, 0.2166], ["Ge", 0.625, 0.875, 0.2166], ["Ge", 0.875, 0.625, 0.2166], ["Ge", 0.0, 0.25, 0.1733], ["Ge", 0.25, 0.0, 0.1733], ["Ge", 0.0, 0.75, 0.1733], ["Ge", 0.25, 0.5, 0.1733], ["Ge", 0.5, 0.25, 0.1733], ["Ge", 0.75, 0.0, 0.1733], ["Ge", 0.5, 0.75, 0.1733], ["Ge", 0.75, 0.5, 0.1733], ["Ge", 0.125, 0.125, 0.13], ["Ge", 0.375, 0.375, 0.13], ["Ge", 0.125, 0.625, 0.13], ["Ge", 0.375, 0.875, 0.13], ["Ge", 0.625, 0.125, 0.13], ["Ge", 0.875, 0.375, 0.13], ["Ge", 0.625, 0.625, 0.13], ["Ge", 0.875, 0.875, 0.13], ["Ge", 0.9937, 0.0056, 0.0851], ["Ge", 0.2484, 0.2478, 0.0871], ["Ge", 0.9964, 0.5068, 0.0863], ["Ge", 0.2529, 0.7473, 0.0893], ["Ge", 0.5048, 0.997, 0.0851], ["Ge", 0.7515, 0.2471, 0.0846], ["Ge", 0.4983, 0.5024, 0.088], ["Ge", 0.7458, 0.7588, 0.0833], ["Ge", 0.1199, 0.3717, 0.0464], ["Ge", 0.37, 0.1187, 0.0437], ["Ge", 0.1304, 0.876, 0.0491], ["Ge", 0.3785, 0.6274, 0.0452], ["Ge", 0.6286, 0.3909, 0.0445], ["Ge", 0.8653, 0.1195, 0.0355], ["Ge", 0.6301, 0.8877, 0.0343], ["Ge", 0.8794, 0.6424, 0.0402], ["Ge", 0.9676, 0.2868, 0.0025], ["Ge", 0.2688, 0.9668, 0.003], ["Ge", 0.047, 0.7381, 0.9999], ["Ge", 0.2324, 0.5142, 0.0085], ["Ge", 0.5215, 0.2359, 0.0103], ["Ge", 0.7203, 0.0377, 0.9764], ["Ge", 0.479, 0.766, 0.9997], ["Ge", 0.7659, 0.5019, 0.0004], ["O", 0.5608, 0.6453, 0.6174], ["O", 0.9576, 0.867, 0.6298], ["Si", 0.0599, 0.0016, 0.521], ["O", 0.9714, 0.3037, 0.8183], ["O", 0.8981, 0.368, 0.892], ["Si", 0.8976, 0.4045, 0.7343], ["Si", 0.7378, 0.1386, 0.6354], ["Si", 0.3002, 0.0046, 0.8737], ["O", 0.276, 0.0396, 0.8264], ["O", 0.6124, 0.6185, 0.8829], ["O", 0.7396, 0.2546, 0.6641], ["Si", 0.3803, 0.5187, 0.7168], ["Si", 0.6008, 0.592, 0.6614], ["Si", 0.7131, 0.8323, 0.5328], ["Si", 0.683, 0.5921, 0.5007], ["O", 0.024, 0.902, 0.5544], ["O", 0.4253, 0.6201, 0.8346], ["Si", 0.3416, 0.8223, 0.6627], ["O", 0.9026, 0.5218, 0.8294], ["O", 0.3919, 0.0579, 0.5596], ["Si", 0.4056, 0.9412, 0.7337], ["O", 0.7106, 0.945, 0.5032], ["Si", 0.3453, 0.5339, 0.807], ["O", 0.9973, 0.1628, 0.8894], ["O", 0.0364, 0.9944, 0.6931], ["O", 0.1174, 0.1526, 0.7794], ["Si", 0.3447, 0.3552, 0.4944], ["Si", 0.1069, 0.1741, 0.5806], ["O", 0.5892, 0.8, 0.5547], ["O", 0.1053, 0.5956, 0.9974], ["Si", 0.9953, 0.7895, 0.7798], ["O", 0.8597, 0.3878, 0.985], ["O", 0.3394, 0.6977, 0.6398], ["O", 0.0909, 0.4744, 0.5711], ["O", 0.7713, 0.4218, 0.757], ["O", 0.6129, 0.575, 0.543], ["Si", 0.9614, 0.5887, 0.7908], ["Si", 0.2223, 0.4148, 0.5728], ["Si", 0.5208, 0.0082, 0.9161], ["O", 0.4217, 0.9205, 0.6384], ["O", 0.7068, 0.959, 0.7996], ["Si", 0.3843, 0.4208, 0.9339], ["O", 0.5884, 0.1265, 0.525], ["Si", 0.6099, 0.8629, 0.7851], ["O", 0.2026, 0.995, 0.5181], ["O", 0.2025, 0.9134, 0.8906], ["Si", 0.535, 0.9839, 0.6608], ["O", 0.5808, 0.3055, 0.7756], ["Si", 0.8387, 0.994, 0.814], ["O", 0.4026, 0.2858, 0.9542], ["O", 0.8749, 0.4331, 0.687], ["O", 0.3031, 0.4325, 0.5329], ["Si", 0.4392, 0.3155, 0.7692], ["O", 0.2831, 0.4852, 0.9585], ["Si", 0.9385, 0.8271, 0.5832], ["O", 0.3483, 0.394, 0.8876], ["O", 0.987, 0.9713, 0.4813], ["O", 0.4051, 0.4046, 0.8056], ["O", 0.6368, 0.9541, 0.9355], ["O", 0.3047, 0.7617, 0.4896], ["O", 0.6234, 0.0891, 0.445], ["O", 0.2923, 0.8521, 0.5691], ["Si", 0.2943, 0.7386, 0.5385], ["O", 0.2322, 0.3362, 0.4652], ["O", 0.8923, 0.3412, 0.4515], ["O", 0.7869, 0.1696, 0.484], ["O", 0.3432, 0.5806, 0.7601], ["O", 0.8367, 0.3968, 0.6097], ["O", 0.0853, 0.8359, 0.7453], ["O", 0.5107, 0.4802, 0.9377], ["Si", 0.9841, 0.2067, 0.7819], ["Si", 0.2556, 0.5818, 0.642], ["O", 0.2646, 0.9808, 0.7359], ["O", 0.9508, 0.273, 0.7396], ["O", 0.1691, 0.004, 0.9631], ["O", 0.1746, 0.6698, 0.5486], ["O", 0.1302, 0.6389, 0.4481], ["Si", 0.0836, 0.6148, 0.5811], ["O", 0.6044, 0.0848, 0.6354], ["Si", 0.1143, 0.9112, 0.9299], ["O", 0.8241, 0.0957, 0.9401], ["O", 0.9382, 0.8934, 0.8065], ["O", 0.5248, 0.1477, 0.899], ["O", 0.9613, 0.686, 0.5778], ["O", 0.7795, 0.1803, 0.5897], ["O", 0.1822, 0.0579, 0.5955], ["Si", 0.0133, 0.2948, 0.9079], ["O", 0.2061, 0.8597, 0.6721], ["O", 0.4505, 0.425, 0.4727], ["O", 0.0409, 0.276, 0.9555], ["O", 0.656, 0.8059, 0.7433], ["O", 0.2233, 0.5027, 0.8312], ["O", 0.4817, 0.0312, 0.7045], ["O", 0.0934, 0.7828, 0.9504], ["Si", 0.4038, 0.1692, 0.9253], ["O", 0.1258, 0.6258, 0.6286], ["O", 0.4094, 0.381, 0.7263], ["O", 0.4345, 0.0019, 0.4823], ["O", 0.8875, 0.6966, 0.7679], ["Si", 0.5394, 0.6711, 0.5696], ["O", 0.604, 0.6042, 0.4595], ["O", 0.3602, 0.1959, 0.7733], ["O", 0.83, 0.0234, 0.8621], ["O", 0.4019, 0.8163, 0.7083], ["O", 0.8045, 0.851, 0.5694], ["Si", 0.6754, 0.4018, 0.7928], ["O", 0.8655, 0.8971, 0.4246], ["O", 0.4287, 0.0527, 0.9542], ["O", 0.2065, 0.2747, 0.5771], ["O", 0.4319, 0.9457, 0.8828], ["O", 0.7708, 0.4836, 0.4962], ["Si", 0.9196, 0.9447, 0.669], ["O", 0.5257, 0.7075, 0.952], ["O", 0.8341, 0.0491, 0.6542], ["Si", 0.6804, 0.0797, 0.4912], ["Si", 0.1484, 0.9213, 0.7123], ["Si", 0.5927, 0.5968, 0.9313], ["Si", 0.2288, 0.3845, 0.8597], ["O", 0.3906, 0.2252, 0.505], ["Si", 0.8909, 0.4065, 0.496], ["Si", 0.8787, 0.386, 0.8435], ["O", 0.23, 0.2672, 0.8332], ["O", 0.7155, 0.5676, 0.9544], ["Si", 0.906, 0.0583, 0.9019], ["O", 0.658, 0.4646, 0.6548], ["O", 0.7037, 0.6734, 0.6808], ["Si", 0.268, 0.9897, 0.5625], ["O", 0.7495, 0.7219, 0.5023], ["O", 0.0024, 0.4931, 0.4889], ["O", 0.4795, 0.9213, 0.7757], ["O", 0.9984, 0.2319, 0.6056], ["O", 0.1163, 0.1231, 0.4434], ["O", 0.7447, 0.3497, 0.8321], ["O", 0.1209, 0.3729, 0.8905], ["Si", 0.8792, 0.2839, 0.5833], ["O", 0.8967, 0.3295, 0.5371], ["O", 0.4923, 0.5772, 0.6936], ["O", 0.3525, 0.8466, 0.984], ["O", 0.2911, 0.1329, 0.8983], ["O", 0.6021, 0.7609, 0.8194], ["O", 0.9919, 0.4934, 0.7555], ["O", 0.2657, 0.53, 0.6877], ["O", 0.4052, 0.6628, 0.5549], ["O", 0.0389, 0.1331, 0.5391], ["O", 0.6213, 0.5291, 0.8062], ["Si", 0.7773, 0.3894, 0.6545], ["Si", 0.2459, 0.161, 0.8018], ["Si", 0.7121, 0.8053, 0.6987], ["O", 0.6331, 0.1693, 0.9826], ["Si", 0.4495, 0.1031, 0.5178], ["O", 0.8447, 0.8589, 0.6994], ["O", 0.2925, 0.4774, 0.6104], ["O", 0.6334, 0.8844, 0.6683], ["Si", 0.5681, 0.6316, 0.8359], ["O", 0.8858, 0.1061, 0.7885], ["O", 0.9844, 0.9472, 0.9153], ["O", 0.0645, 0.6829, 0.8048]]}, "definitions": "The barrier for holes is the channel's valence edge less the insulator's, and that for electrons is the insulator's conduction edge less the channel's. By our own rule, the glass's valence edge passes over one filled level for every 20 anions, which in oxides usually puts it 0.2 to 0.7 eV under the highest, and with nitrogen can put it further. Its conduction edge passes over up to as many empty levels that are spread over fewer than ten atoms.", "run_times": ["r²SCAN and HSE06 on the channel's crystal in our DFT code (8 atoms): 44 s on 16 vCPUs (Intel Xeon).", "melt, quench and vibrations of the glass with PET-MAD, 6 runs (117 atoms): 2,438 to 2,602 s each on 4 vCPUs (AMD EPYC).", "r²SCAN relaxation of the glass in our DFT code, 6 runs (117 atoms): 114 to 294 s each on 16 vCPUs (AMD EPYC, Intel Xeon).", "levels of the glass in our DFT code, once with HSE06 and twice with dielectric-dependent PBE0, 6 runs (117 atoms): 205 to 374 s each on 16 vCPUs (AMD EPYC, Intel Xeon).", "melt and quench of the insulator on the channel with PET-MAD, 10 runs (245 atoms): 572 to 2,098 s each on 16 vCPUs (AMD EPYC, Intel Xeon).", "r²SCAN relaxation of the stack in our DFT code, 10 runs (245 atoms): 222 to 817 s each on 16 vCPUs (AMD EPYC, Intel Xeon)."]}